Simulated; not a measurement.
{"formula": "Ti2AlC", "space_group": "P6_3/mmc", "property": "phonon spectrum", "method": {"name": "harmonic phonons by finite displacements in r²SCAN", "program": "The DFT code for the forces and phonopy 4.13 for the interpolation, with our own scripts for the force constants and sums", "known_error": "In our tests on crystals that r²SCAN makes metals without moments, the entropy at 298 K was typically 2% from the measured one and at worst 13% too low (13 crystals), the highest optical frequency at Γ, without any longitudinal shift, typically 4% and at worst 14% (14), and the zone's boundary wasn't tested."}, "notes": ["The force constants are from frozen waves at 8 distinct wavevectors, on a superlattice that is at least 12 Å across.", "The electrons are smeared by 0.15 eV, which weakens any anomaly that comes from the Fermi surface.", "The sums over the modes are given whether or not the crystal survives to each temperature, and leave out anharmonicity, thermal expansion and the electrons' part.", "The k-points can move a metal's low modes far: in our tests a denser mesh raised one by half in one metal, and made a large imaginary one real in another.", "An instability that the Fermi surface causes between the calculated wavevectors could be missed, as could a weak one to a uniform strain.", "The Debye temperature is that of a Debye spectrum with the same mean frequency, and can lie far from the usual one, which rests on the sound waves.", "The dispersion's lines are in the reciprocal axes of the conventional cell, and run from Γ up to the wave that doubles the primitive cell. A point with * is interpolated, which is least sure for the lowest branches, and can make a real mode imaginary."], "values": {"has_imaginary_modes": false, "highest_frequency_cm-1": 687, "optical_frequencies_at_gamma_cm-1": [99, 99, 152, 152, 152, 181, 181, 259, 271, 271, 271, 271, 322, 368, 403, 598, 603, 650, 650, 650, 650], "frequencies_at_zone_boundary_cm-1": {"A": [63, 63, 63, 63, 98, 98, 170, 170, 170, 170, 271, 271, 271, 271, 292, 292, 388, 388, 599, 599, 650, 650, 650, 650], "M": [153, 156, 193, 206, 227, 257, 269, 272, 275, 276, 277, 285, 292, 313, 324, 332, 362, 377, 570, 572, 654, 655, 686, 687], "L": [155, 155, 198, 198, 241, 241, 271, 271, 276, 276, 282, 282, 302, 302, 328, 328, 371, 371, 571, 571, 654, 654, 687, 687]}, "dispersion_cm-1": {"(ζ, 0, 0)": {"ζ = 0": [0, 0, 0, 99, 99, 152, 152, 152, 181, 181, 259, 271, 271, 271, 271, 322, 368, 403, 598, 603, 650, 650, 650, 650], "ζ = 1/8*": [82, 84, 123, 131, 133, 156, 158, 186, 195, 199, 269, 273, 274, 274, 286, 326, 364, 397, 599, 602, 649, 649, 652, 652], "ζ = 1/4": [139, 140, 159, 160, 190, 196, 209, 225, 233, 252, 277, 278, 281, 297, 310, 338, 356, 380, 594, 595, 655, 655, 655, 656], "ζ = 3/8*": [153, 159, 174, 208, 214, 241, 249, 255, 258, 278, 280, 284, 285, 313, 324, 342, 357, 372, 579, 581, 655, 655, 674, 675], "ζ = 1/2": [153, 156, 193, 206, 227, 257, 269, 272, 275, 276, 277, 285, 292, 313, 324, 332, 362, 377, 570, 572, 654, 655, 686, 687]}, "(ζ, ζ, 0)": {"ζ = 0": [0, 0, 0, 99, 99, 152, 152, 152, 181, 181, 259, 271, 271, 271, 271, 322, 368, 403, 598, 603, 650, 650, 650, 650], "ζ = 1/6*": [132, 172, 172, 178, 198, 212, 221, 236, 240, 264, 276, 286, 290, 307, 313, 340, 354, 374, 591, 592, 658, 658, 658, 659], "ζ = 1/4": [161, 181, 210, 212, 240, 254, 254, 258, 270, 274, 281, 312, 314, 317, 324, 345, 354, 355, 576, 577, 666, 667, 677, 678], "ζ = 1/3*": [182, 182, 220, 221, 261, 261, 265, 265, 277, 277, 303, 303, 318, 318, 335, 335, 356, 356, 571, 571, 677, 677, 679, 679], "ζ = 1/2": [153, 156, 193, 206, 227, 257, 269, 272, 275, 276, 277, 285, 292, 313, 324, 332, 362, 377, 570, 572, 654, 655, 686, 687]}, "(0, 0, ζ)": {"ζ = 0": [0, 0, 0, 99, 99, 152, 152, 152, 181, 181, 259, 271, 271, 271, 271, 322, 368, 403, 598, 603, 650, 650, 650, 650], "ζ = 1/8*": [16, 16, 26, 96, 96, 148, 154, 154, 180, 180, 262, 271, 271, 271, 271, 319, 370, 402, 598, 603, 650, 650, 650, 650], "ζ = 1/4*": [33, 33, 51, 88, 88, 136, 159, 159, 178, 178, 270, 271, 271, 271, 271, 312, 375, 399, 598, 602, 650, 650, 650, 650], "ζ = 3/8*": [48, 48, 75, 77, 77, 119, 164, 164, 174, 174, 271, 271, 271, 271, 280, 303, 382, 394, 598, 600, 650, 650, 650, 650], "ζ = 1/2": [63, 63, 63, 63, 98, 98, 170, 170, 170, 170, 271, 271, 271, 271, 292, 292, 388, 388, 599, 599, 650, 650, 650, 650]}}, "density_of_states": {"bin_width_cm-1": 40, "percent_of_modes": [0, 0, 1, 6, 9, 10, 18, 14, 10, 6, 0, 0, 0, 0, 8, 0, 14, 3]}, "mean_frequency_cm-1": 352, "mean_frequency_by_element_cm-1": {"Ti": 288, "Al": 225, "C": 609}, "debye_temperature_of_the_mean_frequency_K": 676, "widest_gap_cm-1": 167, "branch_groups": [{"branches": 16, "range_cm-1": [0, 345], "kinetic_energy_percent": {"Ti": 61, "Al": 36}}, {"branches": 2, "range_cm-1": [353, 403], "kinetic_energy_percent": {"Ti": 89, "Al": 10}}, {"branches": 2, "range_cm-1": [570, 603], "kinetic_energy_percent": {"C": 91}}, {"branches": 4, "range_cm-1": [649, 687], "kinetic_energy_percent": {"C": 94}}], "zero_point_energy_meV_per_atom": 65.6, "vibrational_free_energy_meV_per_atom": {"50 K": 66, "100 K": 65, "200 K": 57, "298 K": 43, "600 K": -39, "1000 K": -203}, "vibrational_entropy_J_per_K_mol_atoms": {"50 K": 0.4, "100 K": 3.1, "200 K": 10.9, "298 K": 17.9, "600 K": 33.0, "1000 K": 45.2}, "isochoric_heat_capacity_J_per_K_mol_atoms": {"50 K": 1.4, "100 K": 7.2, "200 K": 15.4, "298 K": 19.4, "600 K": 23.2, "1000 K": 24.3}, "isochoric_specific_heat_at_298_K_J_per_g_K": 0.575, "mean_on_site_force_constant_N_per_m": {"Ti": 258, "Al": 87, "C": 271}, "rms_displacement_along_one_axis_at_298_K_Å": {"Ti": 0.055, "Al": 0.086, "C": 0.061}, "rms_displacement_along_one_axis_at_0_K_Å": {"Ti": 0.037, "Al": 0.055, "C": 0.051}, "rms_displacement_by_axis_at_298_K_Å": {"Ti": {"c": 0.055, "perpendicular to c": 0.054}, "Al": {"c": 0.065, "perpendicular to c": 0.094}, "C": {"c": 0.067, "perpendicular to c": 0.058}}}, "measured": ["Measured: Debye temperature 732 K (polycrystal, from elastic constants, ultrasonic speeds of sound).", "Measured: Debye temperature 746 K (211 MAX phase, calorimetric).", "Measured: heat capacity 78 J/(mol K), or 19.5 J/(K·mol of atoms) (ceramic, 298 K).", "Measured: heat capacity 78 J/(mol K) (ceramic, 298 K)."], "structure": {"cell": {"a": 3.055, "c": 13.717}, "sites": [["Ti", "4f", "1/3", "2/3", 0.5834], ["Al", "2c", "1/3", "2/3", 0.25], ["C", "2a", 0, 0, 0]], "relaxed_in": "r²SCAN", "starting_structure": "a calculated one from the Materials Project"}, "ground_state": {"method": "r²SCAN", "program": "dft", "energy_above_hull_meV_per_atom": 0, "magnetic_order": "none"}, "notes_on_the_results": {"notes": ["The zone's boundary is listed only where a wave doubles the cell. The softest mode there has 74% of its kinetic energy on Ti and 17% on Al, and moves the atoms mostly perpendicular to c."]}, "run_times": {"this_property": ["r²SCAN single point (8 atoms, 1,024 k-points): 7 s on 4 vCPUs (AMD EPYC).", "r²SCAN single point, 32 runs: from 14 s (8 atoms, 1,024 k-points) to 2.2 min (32 atoms, 256 k-points) on 16 vCPUs, summing to 31 min.", "phonopy, phonon spectrum and thermal properties from given force constants (8 atoms): 2 s on 4 vCPUs (Intel Xeon).", "phonopy, phonon density of states from given force constants (8 atoms): 1 s on 4 vCPUs (Intel Xeon).", "phonopy, phonon dispersion from given force constants (8 atoms): 2 s on 4 vCPUs (Intel Xeon).", "Together these used 8.4 vCPU-hours."]}}